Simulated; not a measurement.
{"formula": "K2TeF6", "space_group": "P31c", "property": "spin–orbit splittings at the band edges", "method": {"name": "r²SCAN with spin–orbit coupling", "program": "dft", "known_error": "In our tests on 11 semiconductors with no atom heavier than tellurium, r²SCAN's split-off energies were typically 5% under the measured ones (in Carrier and Wei, arXiv:cond-mat/0403409), while its gaps are usually too narrow, and its spin splittings have had only one test against measurement (Sakano et al., arXiv:1205.3005)."}, "notes": ["The bands, and so the gap, were made self-consistent with spin–orbit coupling, with no atom moved.", "Coordinates of k are in the reciprocal axes of the conventional cell.", "The remaining notes are on the crystal's structure and ground state.", "The gap of a halide in r²SCAN is typically 25 to 35% too narrow, by our tests.", "With spin–orbit coupling a gap in r²SCAN is usually too narrow, so it needn't be nearer the real one than the gap without."], "structure": {"cell": {"a": 6.515, "c": 8.01}, "sites": [["K", "2a", 0, 0, 0], ["K", "2b", "1/3", "2/3", 0.2285], ["Te", "2b", "1/3", "2/3", 0.6941], ["F", "6c", 0.0599, 0.3119, 0.7545], ["F", "6c", 0.0845, 0.6111, 0.5318]], "relaxed_in": "r²SCAN", "starting_structure": "a guess, made by putting other elements into another crystal's structure, and relaxing or resizing it with learned potentials"}, "values": {"r²SCAN_gap_without_the_coupling_eV": 5.06, "r²SCAN_gap_with_the_coupling_eV": 4.94, "valence_top_at": "near k = (0.25, 0.21, 0)", "conduction_bottom_at": "Γ", "valence_spin_splitting_meV": 4, "conduction_spin_splitting_meV": 0, "conduction_spin_splitting_coefficient_α_eV_Å": "under 0.05"}, "ground_state": {"method": "r²SCAN", "program": "dft", "energy_above_hull_meV_per_atom": 0, "magnetic_order": "none"}, "notes_on_the_results": {"notes": ["Without the coupling, neither edge is a threefold level that lies clear of the other bands, so no split-off energy is given.", "Spins at the valence edge: the band's two branches lie 3.6 meV apart. The edge is a valley away from the k-points at which time reversal makes them meet, so it has no linear coefficient. Of such points the band comes nearest to the edge at M, 25 meV lower, near which its branches part by 2αk, with α of 0.08 eV Å along [2 1 0] and next to nothing across it.", "Spins at the conduction edge: the band's two branches lie within 1 meV of each other. Near Γ they have no splitting that is linear in k, or one with a coefficient under 0.05 eV Å. The fit gives about 0.011, which is too small to be resolved here."]}, "run_times": {"this_property": ["r²SCAN+SOC single point with band energies (18 atoms, 48 k-points, with a search for the band edges over many further k-points): 32 s on 16 vCPUs (AMD EPYC)."]}}